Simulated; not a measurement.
{"formula": "YCI", "space_group": "C2/m", "property": "band gap", "method": {"name": "HSE06, without phonons or spin–orbit coupling, but for the values that name the coupling", "program": "dft", "known_error": "In our tests HSE06 closed several narrow gaps, of up to 0.3 eV, and an optical one of 0.75 eV. A zero can also be false where the real crystal has a lower symmetry."}, "notes": ["The calculation keeps the crystal's symmetry, so it could miss a gap that needs orbitals or charges to order, or atoms to pair."], "structure": {"cell": {"a": 7.242, "b": 3.893, "c": 10.47, "beta": 93.72}, "sites": [["Y", "4i", 0.145, 0, 0.1321], ["C", "4i", 0.4233, 0, 0.031], ["I", "4i", 0.1739, 0, 0.6675]], "relaxed_in": "r²SCAN+rVV10", "starting_structure": "a measured one from the Crystallography Open Database"}, "values": {"band_gap_eV": 0.0, "band_gap_with_spin_orbit_eV": 0.0}, "measured": ["Measured: band gap 0 eV (a metal, no gap)."], "ground_state": {"method": "r²SCAN+rVV10", "program": "dft", "energy_above_hull_meV_per_atom": 0, "band_gap_eV": 0.0, "band_gap_with_spin_orbit_eV": 0.0, "magnetic_order": "none"}, "notes_on_the_results": {"notes": ["When HSE06 is made self-consistent with spin–orbit coupling, there is still no gap."]}, "run_times": {"this_property": ["HSE06 single point with band energies (6 atoms, 98 k-points, bands at 10 k-points): 94 s on 16 vCPUs (AMD EPYC).", "r²SCAN+SOC single point with band energies (6 atoms, 200 k-points, with a search for the band edges over many further k-points): 11 s on 16 vCPUs (AMD EPYC).", "HSE06+SOC single point with band energies (6 atoms, 98 k-points, bands at 4 k-points): 6.2 min on 16 vCPUs (AMD EPYC).", "r²SCAN single point, 2 runs (6 atoms): 5 s (72 k-points) and 17 s (640 k-points) on 4 vCPUs (AMD EPYC).", "r²SCAN single point with band energies (6 atoms, 300 k-points, bands at 421 k-points): 8 s on 16 vCPUs (AMD EPYC).", "Together these used 2.2 vCPU-hours."]}}